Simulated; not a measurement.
{"material": "La₃In on β-Ga₂O₃(001)", "family": "contacts to zinc oxide and gallium oxide", "design": {"semiconductor": "beta-Ga2O3", "face": "(001)", "contact": "La3In"}, "name": "La₃In on β-Ga₂O₃(001)", "semiconductor": "beta-Ga2O3", "semiconductor_face": "(001)", "contact": "La3In", "contact_structure": "relaxed from COD 1538828", "contact_space_group": "Pm-3m", "spin": "none, so any magnetic order is left out", "terminating_element": null, "segregated_element": null, "method": "Periodic cells of alternating semiconductor and contact, each with two interfaces and its own orientation of the contact, which takes the strain. The learned potential PET-MAD chose each cell's endings and arrangement. The DFT code then relaxed all but the semiconductor's middle in r²SCAN (PAW, 480 eV). A barrier joins r²SCAN's Fermi level to the bulk's HSE06 band edges through the electrostatic potential in that middle. It and the interface energy are means of the cell's two interfaces. The interface energy is against the bulk semiconductor and the strained contact, whose strain energy is the learned potential's, at the chemical potentials given, which are in the middle of any range that is left free, and against the pure element for any added atoms. That with no reservoir has each cell at the potentials that favour it least, of those that the two crystals allow. A relaxation has settled once its forces are under 0.12 eV/Å and the next step promises under 0.03 eV, or once they are under 0.35 eV/Å and two steps have gained under 0.03 eV.", "check_against_measurements": {"summary": "This method failed its comparison with measurements on such contacts. Against published electron barriers of 28 contacts on ZnO and β-Ga₂O₃, it was 0.57 eV off (root mean square), and 0.28 eV too low on average. The difference between two contacts was 0.75 eV off, which is worse than the 0.25 eV of predicting none, as it makes barriers vary with the metal far more than measured ones do. Compounds and interface energies are unchecked. That comparison came before the search was made to favour stoichiometric faces, and a rerun of most of its cases was still worse than predicting none. The calculated gaps of ZnO and β-Ga₂O₃ are only 2.50 and 4.19 eV, against a measured 3.35 (as quoted in Allen's thesis, University of Canterbury, 2008) and 4.88 (as quoted by Mock et al., Physical Review B 96, 245205, 2017), so hole barriers are probably too low. So these values are this method's, and aren't known to be a real contact's.", "properties": {}}, "notes": ["every interface is clean and at 0 K; the search lets the outer 3 to 4 Å of each crystal mix, which for a reactive metal can take up most or all of the contact, as that may be only 11 Å thick", "the search is short and can miss the lowest arrangement, and the barriers have no image lowering or band bending", "the k-mesh is shifted to leave out the zone's centre, so states at a band's very edge aren't sampled; a negative barrier means that the Fermi level lies in the band, and its size is rough", "in choosing the cells, any more or less O than a stoichiometric face has was priced at whichever end of the semiconductor's range of chemical potentials favours it least"], "caution": "Some of these results are doubtful; see the notes after them.", "electron_barrier_eV": 0.04, "hole_barrier_eV": 4.15, "hse06_band_gap_eV": 4.19, "interface_energy_J_per_m2": -4.77, "interface_energy_with_no_reservoir_J_per_m2": -2.44, "values_are": "means over the cells", "cells_without_a_result": 0, "barrier_standard_error_eV": 0.27, "barrier_standard_error_is": "from the 0.27 eV by which such a contact's cells usually scatter", "chemical_potentials_against_the_elements_eV": {"Ga": -2.61, "O": -1.74, "La": -0.26, "In": -0.79}, "cells": [{"contact_face": "(110)", "contact_strains_percent": [6.8, -4.2], "area_angstrom2": 74.5, "formula": "Ga64In8La27O108", "electron_barrier_eV": 0.04, "hole_barrier_eV": 4.15, "interface_energy_J_per_m2": -4.77, "rough_electron_barriers_at_the_semiconductors_upper_and_lower_faces_from_the_field_in_its_middle_eV": [0.29, -0.21], "k_mesh": [4, 4, 1], "largest_force_eV_per_angstrom": 0.154, "relaxation_settled": true, "thickest_mixed_layer_angstrom": 2.6, "contact_atoms": 35, "contact_atoms_over_3.6_angstrom_from_the_semiconductors": 16, "structure_from_the_learned_potential": {"lattice_angstrom": [[4.557, 6.128, 0.0], [-7.596, 6.128, 0.0], [4.065, -0.263, 40.078]], "species": ["In", "In", "O", "O", "La", "La", "La", "La", "La", "O", "O", "O", "O", "O", "O", "O", "O", "Ga", "Ga", "Ga", "O", "Ga", "O", "O", "O", "Ga", "Ga", "Ga", "Ga", "O", "O", "O", "O", "O", "O", "O", "O", "Ga", "Ga", "Ga", "Ga", "O", "O", "O", "O", "Ga", "Ga", "Ga", "Ga", "O", "O", "O", "O", "O", "O", "O", "O", "Ga", "Ga", "Ga", "Ga", "O", "O", "O", "O", "Ga", "Ga", "Ga", "Ga", "O", "O", "O", "O", "O", "O", "O", "O", "Ga", "Ga", "Ga", "Ga", "O", "O", "O", "O", "Ga", "Ga", "Ga", "Ga", "O", "O", "O", "O", "O", "O", "O", "O", "Ga", "Ga", "Ga", "Ga", "O", "O", "O", "O", "Ga", "Ga", "Ga", "Ga", "O", "O", "O", "O", "O", "O", "O", "O", "Ga", "Ga", "Ga", "Ga", "O", "O", "O", "O", "Ga", "Ga", "Ga", "Ga", "O", "O", "O", "O", "O", "O", "O", "O", "Ga", "Ga", "Ga", "Ga", "O", "O", "O", "O", "Ga", "Ga", "Ga", "Ga", "O", "O", "O", "O", "O", "O", "O", "O", "Ga", "Ga", "Ga", "Ga", "O", "O", "Ga", "O", "Ga", "O", "Ga", "Ga", "O", "O", "O", "O", "O", "O", "O", "La", "La", "La", "La", "O", "La", "O", "O", "In", "In", "La", "La", "La", "La", "La", "In", "In", "La", "La", "La", "La", "La", "La", "In", "In", "La", "La", "La", "La", "La", "La"], "cartesian_positions_angstrom": [[-3.403, 5.5, -14.889], [0.032, 2.209, -14.855], [-3.105, 10.188, -14.672], [0.4, 7.173, -14.308], [-1.456, 8.692, -13.794], [-0.098, 5.012, -12.785], [3.957, 5.236, -12.53], [1.832, 8.204, -12.462], [-4.8, 7.384, -12.278], [-0.093, 9.404, -12.043], [-3.042, 9.22, -11.984], [1.812, 3.91, -11.928], [-1.594, 3.87, -11.673], [-6.451, 6.202, -11.128], [2.882, 6.495, -10.885], [-0.004, 6.315, -10.833], [-3.238, 6.36, -10.718], [-0.109, 9.474, -10.207], [1.495, 3.451, -10.164], [-3.076, 9.27, -10.092], [-4.707, 8.372, -9.934], [-1.517, 3.352, -9.903], [0.025, 2.382, -9.901], [1.471, 8.515, -9.918], [-1.532, 8.415, -9.72], [-1.574, 6.526, -9.705], [-0.05, 0.463, -9.62], [1.456, 6.594, -9.51], [-4.503, 6.531, -9.29], [-3.151, 10.792, -9.019], [-4.666, 4.656, -8.905], [1.506, 4.732, -8.87], [-1.547, 4.783, -8.802], [-6.127, 6.709, -8.192], [3.051, 6.766, -8.189], [0.03, 6.754, -8.129], [-3.067, 6.727, -8.045], [3.033, 4.853, -7.458], [-1.537, 10.95, -7.422], [0.009, 4.917, -7.376], [-3.012, 4.869, -7.327], [-4.572, 9.044, -7.238], [-0.019, 2.967, -7.194], [-3.022, 2.953, -7.191], [-1.536, 9.07, -7.12], [-6.106, 8.089, -6.832], [0.002, 8.091, -6.819], [-1.515, 1.94, -6.808], [-3.052, 8.1, -6.764], [-3.053, 11.303, -6.316], [-4.576, 5.192, -6.289], [1.546, 5.202, -6.283], [-1.5, 5.244, -6.248], [0.004, 7.623, -5.062], [-1.516, 1.478, -5.059], [-3.048, 7.6, -5.034], [-6.082, 7.616, -5.078], [-3.038, 10.878, -4.484], [-4.557, 4.751, -4.484], [1.519, 4.751, -4.484], [-1.519, 4.751, -4.484], [0.0, 3.757, -4.196], [-4.557, 9.885, -4.196], [-3.038, 3.757, -4.196], [-1.519, 9.885, -4.196], [0.0, 1.848, -3.866], [-4.557, 7.976, -3.866], [1.519, 7.976, -3.866], [-1.519, 7.976, -3.866], [-3.038, 12.213, -3.178], [-4.557, 6.085, -3.178], [1.519, 6.085, -3.178], [-1.519, 6.085, -3.178], [0.0, 8.141, -2.462], [-1.519, 2.013, -2.462], [-3.038, 8.141, -2.462], [-6.076, 8.141, -2.462], [0.0, 6.251, -1.775], [3.038, 6.251, -1.775], [-3.038, 6.251, -1.775], [-6.076, 6.251, -1.775], [0.0, 4.341, -1.445], [3.038, 4.341, -1.445], [-3.038, 4.341, -1.445], [-1.519, 10.469, -1.445], [0.0, 9.476, -1.156], [-1.519, 3.348, -1.156], [-3.038, 9.476, -1.156], [1.519, 3.348, -1.156], [0.0, 0.476, -0.616], [-4.557, 6.604, -0.616], [1.519, 6.604, -0.616], [-1.519, 6.604, -0.616], [0.0, 9.008, 0.616], [-1.519, 2.88, 0.616], [-3.038, 9.008, 0.616], [1.519, 2.88, 0.616], [0.0, 0.008, 1.156], [-4.557, 6.136, 1.156], [1.519, 6.136, 1.156], [-1.519, 6.136, 1.156], [0.0, 5.143, 1.445], [3.038, 5.143, 1.445], [-3.038, 5.143, 1.445], [-6.076, 5.143, 1.445], [0.0, 3.233, 1.775], [-4.557, 9.361, 1.775], [-3.038, 3.233, 1.775], [-1.519, 9.361, 1.775], [0.0, 1.343, 2.462], [-4.557, 7.471, 2.462], [1.519, 7.471, 2.462], [-1.519, 7.471, 2.462], [0.0, 9.527, 3.178], [-1.519, 3.399, 3.178], [-3.038, 9.527, 3.178], [1.519, 3.399, 3.178], [0.0, 7.636, 3.866], [-1.519, 1.509, 3.866], [-3.038, 7.636, 3.866], [-6.076, 7.636, 3.866], [0.0, 5.727, 4.196], [3.038, 5.727, 4.196], [-3.038, 5.727, 4.196], [-6.076, 5.727, 4.196], [-4.557, 4.734, 4.484], [-1.519, 4.734, 4.484], [-3.038, 10.861, 4.484], [1.519, 4.734, 4.484], [-0.001, 1.904, 5.024], [-4.555, 7.994, 5.055], [1.516, 7.981, 5.059], [-1.518, 7.987, 5.053], [-4.56, 4.262, 6.265], [-1.529, 4.295, 6.287], [-3.017, 10.392, 6.263], [1.517, 4.296, 6.281], [0.002, 1.427, 6.768], [-1.526, 7.534, 6.811], [-4.551, 7.523, 6.817], [1.513, 7.527, 6.827], [3.054, 6.551, 7.12], [-6.089, 6.553, 7.126], [-3.033, 6.547, 7.208], [-0.015, 6.56, 7.239], [3.059, 4.647, 7.372], [-0.005, 4.629, 7.41], [-1.503, 10.768, 7.407], [-3.063, 4.613, 7.419], [-4.536, 8.906, 8.101], [0.004, 2.733, 8.113], [-1.522, 8.858, 8.159], [-3.06, 2.727, 8.151], [-3.04, 10.934, 8.802], [-4.549, 4.818, 8.816], [-1.504, 4.708, 8.883], [1.467, 4.847, 8.876], [1.526, 2.986, 9.427], [-0.011, 9.081, 9.476], [-3.066, 9.044, 9.521], [-1.492, 2.871, 9.64], [-5.943, 7.184, 9.796], [2.957, 7.11, 9.825], [0.035, 0.155, 9.878], [-2.94, 7.176, 10.057], [-1.51, 6.034, 10.09], [-0.037, 7.159, 10.199], [1.502, 6.086, 10.278], [-4.518, 5.989, 10.369], [-4.602, 9.379, 10.73], [-1.551, 9.466, 10.77], [0.08, 3.023, 10.784], [-3.087, 3.21, 10.765], [-7.416, 6.118, 11.718], [-1.473, 5.617, 11.998], [1.592, 5.441, 12.014], [-6.113, 7.865, 12.242], [-1.414, 7.972, 12.401], [-3.929, 10.604, 12.662], [-3.278, 4.349, 12.626], [-3.572, 8.179, 13.029], [0.228, 5.123, 13.778], [2.004, 3.558, 14.648], [-1.679, 6.418, 14.916], [-2.14, 1.766, 14.781], [-5.787, 4.889, 15.026], [-3.829, 7.582, 15.163], [-2.354, 4.671, 16.511], [0.646, 2.29, 16.296], [-0.463, 8.003, 16.349], [3.17, 4.932, 16.375], [-3.399, 8.339, 18.347], [0.429, 5.19, 18.331], [-5.698, 5.456, 18.378], [-1.908, 1.738, 18.755], [-0.144, 8.342, 20.116], [3.562, 5.352, 20.248], [-2.66, 5.318, 20.094], [1.282, 2.358, 20.168], [-5.589, 5.352, 21.912], [-1.827, 2.245, 22.158], [-3.332, 8.003, 21.678], [0.439, 5.746, 21.735], [-2.446, 5.257, 23.934], [1.094, 2.08, 23.913], [-0.466, 8.818, 23.962], [3.662, 5.374, 23.868]]}, "structure_relaxed_in_r2scan": {"lattice_angstrom": [[4.557, 6.128, 0.0], [-7.596, 6.128, 0.0], [3.49, -0.728, 40.213]], "species": ["In", "In", "O", "O", "La", "La", "La", "La", "La", "O", "O", "O", "O", "O", "O", "O", "O", "Ga", "Ga", "Ga", "O", "Ga", "O", "O", "O", "Ga", "Ga", "Ga", "Ga", "O", "O", "O", "O", "O", "O", "O", "O", "Ga", "Ga", "Ga", "Ga", "O", "O", "O", "O", "Ga", "Ga", "Ga", "Ga", "O", "O", "O", "O", "O", "O", "O", "O", "Ga", "Ga", "Ga", "Ga", "O", "O", "O", "O", "Ga", "Ga", "Ga", "Ga", "O", "O", "O", "O", "O", "O", "O", "O", "Ga", "Ga", "Ga", "Ga", "O", "O", "O", "O", "Ga", "Ga", "Ga", "Ga", "O", "O", "O", "O", "O", "O", "O", "O", "Ga", "Ga", "Ga", "Ga", "O", "O", "O", "O", "Ga", "Ga", "Ga", "Ga", "O", "O", "O", "O", "O", "O", "O", "O", "Ga", "Ga", "Ga", "Ga", "O", "O", "O", "O", "Ga", "Ga", "Ga", "Ga", "O", "O", "O", "O", "O", "O", "O", "O", "Ga", "Ga", "Ga", "Ga", "O", "O", "O", "O", "Ga", "Ga", "Ga", "Ga", "O", "O", "O", "O", "O", "O", "O", "O", "Ga", "Ga", "Ga", "Ga", "O", "O", "Ga", "O", "Ga", "O", "Ga", "Ga", "O", "O", "O", "O", "O", "O", "O", "La", "La", "La", "La", "O", "La", "O", "O", "In", "In", "La", "La", "La", "La", "La", "In", "In", "La", "La", "La", "La", "La", "La", "In", "In", "La", "La", "La", "La", "La", "La"], "cartesian_positions_angstrom": [[-3.238, 5.761, -14.893], [0.226, 2.203, -14.764], [-2.968, 10.302, -14.675], [0.515, 7.365, -14.286], [-1.312, 8.806, -13.792], [-0.041, 5.006, -12.85], [3.978, 5.252, -12.627], [1.945, 8.202, -12.497], [-4.73, 7.523, -12.329], [0.018, 9.406, -12.0], [-2.962, 9.326, -11.927], [1.857, 3.908, -11.878], [-1.491, 3.865, -11.645], [-6.152, 6.269, -10.85], [3.016, 6.455, -10.804], [0.064, 6.28, -10.791], [-3.181, 6.382, -10.744], [-0.029, 9.445, -10.186], [1.549, 3.452, -10.134], [-3.006, 9.298, -10.054], [-4.622, 8.426, -9.875], [-1.458, 3.364, -9.898], [0.08, 2.402, -9.813], [1.552, 8.498, -9.876], [-1.472, 8.409, -9.7], [-1.556, 6.516, -9.786], [0.012, 0.485, -9.58], [1.505, 6.586, -9.506], [-4.585, 6.494, -9.446], [-3.064, 10.795, -8.93], [-4.607, 4.636, -8.871], [1.545, 4.733, -8.821], [-1.511, 4.801, -8.79], [-6.106, 6.715, -8.122], [3.09, 6.776, -8.135], [0.097, 6.765, -8.077], [-3.122, 6.73, -8.066], [3.045, 4.875, -7.431], [-1.535, 10.959, -7.42], [0.012, 4.946, -7.369], [-3.029, 4.908, -7.374], [-4.565, 9.078, -7.134], [-0.004, 2.993, -7.109], [-3.012, 2.983, -7.125], [-1.536, 9.071, -7.06], [-6.089, 8.093, -6.827], [0.014, 8.11, -6.812], [-1.507, 1.965, -6.799], [-3.054, 8.069, -6.791], [-3.044, 11.326, -6.272], [-4.576, 5.188, -6.26], [1.549, 5.224, -6.244], [-1.514, 5.265, -6.23], [0.007, 7.634, -5.033], [-1.516, 1.493, -5.033], [-3.046, 7.613, -5.019], [-6.081, 7.626, -5.047], [-3.038, 10.878, -4.484], [-4.557, 4.751, -4.484], [1.519, 4.751, -4.484], [-1.519, 4.751, -4.484], [0.0, 3.757, -4.196], [-4.557, 9.885, -4.196], [-3.038, 3.757, -4.196], [-1.519, 9.885, -4.196], [0.0, 1.848, -3.866], [-4.557, 7.976, -3.866], [1.519, 7.976, -3.866], [-1.519, 7.976, -3.866], [-3.038, 12.213, -3.178], [-4.557, 6.085, -3.178], [1.519, 6.085, -3.178], [-1.519, 6.085, -3.178], [0.0, 8.141, -2.462], [-1.519, 2.013, -2.462], [-3.038, 8.141, -2.462], [-6.076, 8.141, -2.462], [0.0, 6.251, -1.775], [3.038, 6.251, -1.775], [-3.038, 6.251, -1.775], [-6.076, 6.251, -1.775], [0.0, 4.341, -1.445], [3.038, 4.341, -1.445], [-3.038, 4.341, -1.445], [-1.519, 10.469, -1.445], [0.0, 9.476, -1.156], [-1.519, 3.348, -1.156], [-3.038, 9.476, -1.156], [1.519, 3.348, -1.156], [0.0, 0.476, -0.616], [-4.557, 6.604, -0.616], [1.519, 6.604, -0.616], [-1.519, 6.604, -0.616], [0.0, 9.008, 0.616], [-1.519, 2.88, 0.616], [-3.038, 9.008, 0.616], [1.519, 2.88, 0.616], [0.0, 0.008, 1.156], [-4.557, 6.136, 1.156], [1.519, 6.136, 1.156], [-1.519, 6.136, 1.156], [0.0, 5.143, 1.445], [3.038, 5.143, 1.445], [-3.038, 5.143, 1.445], [-6.076, 5.143, 1.445], [0.0, 3.233, 1.775], [-4.557, 9.361, 1.775], [-3.038, 3.233, 1.775], [-1.519, 9.361, 1.775], [0.0, 1.343, 2.462], [-4.557, 7.471, 2.462], [1.519, 7.471, 2.462], [-1.519, 7.471, 2.462], [0.0, 9.527, 3.178], [-1.519, 3.399, 3.178], [-3.038, 9.527, 3.178], [1.519, 3.399, 3.178], [0.0, 7.636, 3.866], [-1.519, 1.509, 3.866], [-3.038, 7.636, 3.866], [-6.076, 7.636, 3.866], [0.0, 5.727, 4.196], [3.038, 5.727, 4.196], [-3.038, 5.727, 4.196], [-6.076, 5.727, 4.196], [-4.557, 4.734, 4.484], [-1.519, 4.734, 4.484], [-3.038, 10.861, 4.484], [1.519, 4.734, 4.484], [-0.0, 1.88, 5.008], [-4.556, 7.973, 5.036], [1.517, 7.964, 5.038], [-1.519, 7.968, 5.032], [-4.559, 4.245, 6.238], [-1.531, 4.28, 6.264], [-3.019, 10.388, 6.245], [1.517, 4.284, 6.259], [0.004, 1.414, 6.774], [-1.528, 7.525, 6.814], [-4.553, 7.514, 6.824], [1.513, 7.511, 6.827], [3.052, 6.53, 7.067], [-6.086, 6.53, 7.07], [-3.035, 6.521, 7.135], [-0.016, 6.533, 7.165], [3.055, 4.63, 7.386], [-0.008, 4.609, 7.417], [-1.498, 10.745, 7.416], [-3.064, 4.589, 7.429], [-4.539, 8.898, 8.08], [0.01, 2.73, 8.084], [-1.518, 8.852, 8.127], [-3.064, 2.711, 8.125], [-3.035, 10.927, 8.781], [-4.554, 4.798, 8.782], [-1.508, 4.711, 8.85], [1.476, 4.837, 8.834], [1.532, 2.979, 9.441], [-0.017, 9.054, 9.496], [-3.066, 9.044, 9.55], [-1.504, 2.861, 9.645], [-5.962, 7.183, 9.78], [2.961, 7.09, 9.803], [0.037, 0.129, 9.898], [-2.962, 7.165, 9.983], [-1.526, 6.029, 10.091], [-0.036, 7.127, 10.126], [1.498, 6.075, 10.268], [-4.517, 5.999, 10.35], [-4.594, 9.41, 10.702], [-1.526, 9.404, 10.736], [0.065, 3.028, 10.74], [-3.084, 3.21, 10.725], [-7.414, 6.061, 11.714], [-1.533, 5.611, 11.953], [1.531, 5.418, 11.984], [-6.174, 7.878, 12.274], [-1.551, 7.947, 12.462], [-4.003, 10.648, 12.758], [-3.317, 4.289, 12.65], [-3.695, 8.196, 13.056], [0.182, 5.126, 13.797], [1.781, 3.421, 14.578], [-1.834, 6.377, 14.871], [-2.388, 1.635, 14.699], [-5.918, 4.94, 15.06], [-3.948, 7.618, 15.216], [-2.52, 4.666, 16.504], [0.422, 2.073, 16.165], [-0.647, 7.968, 16.401], [2.981, 4.818, 16.526], [-3.683, 8.099, 18.484], [0.142, 4.973, 18.413], [-5.946, 5.191, 18.488], [-2.338, 1.496, 18.759], [-0.699, 7.951, 20.295], [3.049, 4.972, 20.421], [-3.111, 4.999, 20.06], [0.85, 1.841, 20.077], [-5.964, 4.991, 21.969], [-2.214, 1.877, 22.194], [-3.974, 7.729, 21.837], [0.313, 5.198, 21.857], [-2.887, 4.845, 23.964], [0.751, 1.939, 24.005], [-0.898, 8.38, 24.078], [3.417, 5.116, 24.08]]}}], "notes_on_the_results": {"notes": ["in cell 1 one or more of the contact's atoms have at least four O neighbours, as in their oxide, which the mixed layer's thickness can miss; the barrier is that of this reacted interface", "in cell 1 the two interfaces together hold much more O than the semiconductor's formula gives, as the search could add and remove atoms; a real contact with less O to draw on could have another barrier", "at electron barriers under 0.31 eV the Fermi level is inside r²SCAN's own conduction band, whose electrons may hold the barrier up", "in its cell the two crystals have mixed, so the interface isn't abrupt: the barrier there is that of the mixed layer found, and not of the contact's own crystal and face, and the interface energy includes the heat of that reaction, as far as this thin cell and short search let it go", "the search could add or remove atoms at the chemical potentials given, as if from a reservoir, and the interface energy includes what that gained; had the two crystals been their only source, with pure elements left over, the same cells would give −2.44 J/m², or less if those elements reacted in turn", "the valence edge is the highest level on the k-mesh, without spin–orbit coupling, so the gap and the hole barrier may be a little over this method's converged values"]}, "run_times": ["structure search with the learned potential PET-MAD (207 atoms): 1,299 s on 16 vCPUs (AMD EPYC).", "r²SCAN relaxation (207 atoms): 1,154 s on 16 vCPUs (AMD EPYC).", "r²SCAN single point (207 atoms): 379 s on 60 vCPUs (AMD EPYC)."]}